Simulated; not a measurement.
{"what": "The passage of one Cr atom through monolayer 1H-TaS₂ with one Ta vacancy.", "series": ["Metals through monolayer 1H-TaS₂ with one Ta vacancy (the metal changes)", "Cr through openings in monolayer 1H-TaS₂ (the opening changes)", "Cr through sheets with one metal vacancy (the sheet changes)"], "method": "Plane-wave PAW DFT in our DFT code, with a smooth cutoff about 480 eV, Gaussian smearing of 0.1 eV, a dipole correction and a search for lower electronic states at each minimum and top. Structures, and every value that names no other method, are from rev-vdW-DF2 on a shifted 2×2 k-mesh, at its own lattice constant. The values of r²SCAN+rVV10, RPBE are single points at those structures, and not their own minima or saddles. RPBE has no dispersion. In our tests r²SCAN+rVV10 made cells of this sheet magnetic with no guest, which is probably false and makes that method's values noisy. Each value under energies includes the change that rev-vdW-DF2 gave on a shifted 4×4 k-mesh. The periodic cell is neutral, with one guest, and the sheet free-standing, with no substrate, metal film or field. Energies are static, with no zero-point or thermal terms, and with collinear spin and no spin–orbit coupling.", "search": "The learned potential PET-MAD-S 1.6 proposed the structures: it dropped the atom on up to ten spots of each face (or of one, where they're alike) and put it at 16 random places in the sheet, all within 2.5 Å of the defect's middle. The minima and tops given here were then relaxed in rev-vdW-DF2, with every atom free and the cell fixed, the tops by a climbing elastic band. The atom was also dropped into the widest channel in rev-vdW-DF2 itself. The path is the lowest over all those hops, which may be joined through copies by symmetry. Hops that looked far lower than the highest weren't climbed. No path was tried on which the atom stays behind in place of one of the sheet's, so a lower route may exist.", "lab_check": "The barriers are unchecked, as we found no measured one for a metal's passage through a known opening. Against related measurements, mostly on supported sheets or bulk crystals, r²SCAN+rVV10 missed two of our marks. Taking a top under the free atom's energy plus 0.3 eV as passable, it gave 4 of 5 reported outcomes (3 of them inferred with DFT's help), but not the only one that was blocked, Au at bilayer silica. For K on graphene it gave a binding 46% (0.46 eV) stronger, and a height just over 7% lower, than those on graphite, against marks of 25% and 7%. It met our marks on 6 bond lengths in graphene's holes (1.2% off on average; 4 are EXAFS fits of N-doped carbon powders) and on adatoms' sites and magnetism (5 of 6 right, but not Co's site).", "known_errors": "The search can miss a lower path or minimum. A second one, with other random starts and twice the effort, moved 5 of 58 random cases' barriers by over 0.1 eV: one down by 0.4 eV (53%), and four up by 8 to 14%. Another learned potential led DFT to a barrier over 0.1 eV lower in 2 of 27 (by 4 to 5%), and to such a deeper minimum in 1 of 28 (by 7% of its binding). Cells about twice as large moved 10 barriers by 0.05 eV on average (1.5% of their mean, but 45% of the smallest), and their binding energies by up to 7%, though the cases that depend most on the k-mesh weren't among them. In 4 cases VASP, on the same structures, differed by up to 0.02 eV in the barrier (at most 8%) and up to 0.13 eV in the binding energy (29% of that one).", "definitions": "A minimum counts if the guest has pulled none of the sheet's atoms from its place and lies within 3.3 Å of the defect's axis, or else only where no other was found. A landing is the lowest such one that an atom dropped from that side relaxed into, which can lie within the sheet, or at which the proposed paths stopped at over 2.1 Å from the middle on that side, if the way from there has the same top. A barrier is the path's top over that landing, so it leaves out the energy to get away again afterwards. The binding energy is the free atom's and the empty sheet's, less that of the deepest minimum that counts, which needn't lie on the path. A height is over the sheet's middle plane, as that lies about the atom. The solid metal is antiferromagnetic bcc Cr.", "empty_sheet": {"cell": "S32Ta15", "unstrained_lattice_constant_A": 3.325, "faces_are_alike": true, "widest_straight_channel_radius_to_the_nuclei_A": 1.86, "cell_moment_muB": {"rev-vdW-DF2": 0.0, "r²SCAN+rVV10": 0.96, "RPBE": 0.0}, "work_function_of_the_upper_face_eV": 5.86, "about": "This is the lowest form that was found from starts near the plain cut. One whose atoms have hopped to other sites could be lower.", "largest_move_as_the_opening_relaxed_A": 0.86}, "free_atom_moment_muB": {"rev-vdW-DF2": 6.0, "r²SCAN+rVV10": 6.0, "RPBE": 6.0}, "outcome": "From above the atom relaxes as far as it does from below, so no barrier was found on the way in. What holds it back is the depth of its minimum. In rev-vdW-DF2 the opening holds the atom 4.9 eV more tightly than the perfect sheet does, so getting away costs more than passing.", "energies": {"barrier_from_above_eV": {"rev-vdW-DF2": 0.0}, "binding_energy_eV": {"rev-vdW-DF2": 8.53, "r²SCAN+rVV10": 8.38, "RPBE": 7.85}, "deepest_minimum_over_the_solid_metal_eV": {"rev-vdW-DF2": -4.19}, "deepest_minimum_over_an_adatom_on_the_perfect_sheet_eV": {"rev-vdW-DF2": -4.9, "r²SCAN+rVV10": -5.31, "RPBE": -4.96}}, "agreement": {"binding_energy": "The 3 functionals span 0.68 eV (8% of rev-vdW-DF2's value), and agree on the sign."}, "landing_from_above": {"height_A": -0.0, "nearest_neighbours_A": {"S": [2.39, 2.39, 2.39, 2.39, 2.39, 2.39]}, "guest_hirshfeld_moment_muB": 1.74, "guest_bader_charge_e": 1.15, "sheet_bonds_opened": ["S–S from 2.12 to 3.03 Å", "S–S from 2.13 to 3.03 Å"], "largest_move_of_a_sheet_atom_A": 0.79, "cell_moment_muB": {"rev-vdW-DF2": 0.64, "r²SCAN+rVV10": 0.81, "RPBE": 0.29}, "work_function_of_the_upper_face_eV": 6.1}, "structures": {"about": "Cartesian positions in Å, from rev-vdW-DF2, of the guest and of 24 of the sheet's atoms about its way.", "cell": [[13.302, 0.0, 0.0], [-6.651, 11.52, 0.0], [0.0, 0.0, 17.0]], "empty": ["S 1.64 -0.95 1.35", "S 1.39 -0.86 -0.76", "Ta -1.85 3.03 -0.14", "S -0.05 1.65 0.78", "S 0.00 1.89 -1.33", "S -1.63 4.79 1.53", "Ta 1.71 -3.12 0.14", "S 3.33 -3.81 -1.53", "Ta 3.54 0.04 0.10", "S 4.96 -0.98 -1.55", "Ta 1.81 3.04 -0.10", "S 3.31 1.97 1.58", "S 3.36 1.88 -1.58", "S 1.63 4.79 1.55", "S -4.95 -0.94 1.52", "S -3.30 -3.82 -1.52", "Ta -3.27 -0.07 -0.10", "S -1.78 -1.04 1.64", "S -1.80 -1.02 -1.65", "S -3.28 1.90 1.48", "S -3.36 1.91 -1.67", "Ta -1.69 -2.81 0.10", "S -0.03 -3.86 1.66", "S 0.01 -3.79 -1.48"], "landing_from_above": ["Cr 0.00 0.00 0.00", "S 1.60 -0.92 1.51", "S 1.60 -0.92 -1.51", "Ta -1.65 2.87 0.00", "S 0.00 1.85 1.52", "S 0.00 1.85 -1.52", "S -1.67 4.80 1.57", "Ta 1.67 -2.87 0.00", "S 3.32 -3.84 -1.57", "Ta 3.32 -0.01 0.00", "S 4.99 -0.96 -1.57", "Ta 1.66 2.88 0.00", "S 3.32 1.92 1.55", "S 3.32 1.92 -1.55", "S 1.66 4.80 1.57", "S -4.99 -0.96 1.57", "S -3.32 -3.84 -1.57", "Ta -3.31 -0.01 0.00", "S -1.60 -0.92 1.52", "S -1.60 -0.92 -1.52", "S -3.32 1.92 1.54", "S -3.32 1.92 -1.54", "Ta -1.66 -2.87 0.00", "S 0.00 -3.83 1.55", "S 0.00 -3.83 -1.55"]}, "run_times": ["relaxation with rev-vdW-DF2 in our DFT code (3 atoms): 9 s on 8 vCPUs (AMD EPYC).", "starting structures, relaxed by the learned potential PET-MAD-S 1.6 (47 atoms): 48 s on 4 vCPUs (AMD EPYC).", "rev-vdW-DF2 relaxations in our DFT code, with searches for lower electronic states, 25 runs (47 to 48 atoms): 83 to 772 s each on 16 vCPUs (AMD EPYC).", "a search for resting places and paths, by the learned potential PET-MAD-S 1.6 (48 atoms): 147 s on 8 vCPUs (AMD EPYC).", "single points in our DFT code, with searches for lower electronic states, by rev-vdW-DF2, r²SCAN+rVV10, RPBE, 3 runs (1 to 48 atoms): 72 to 1,614 s each on 16 vCPUs (AMD EPYC).", "rev-vdW-DF2 relaxation of the solid metal in our DFT code (2 atoms): 17 s on 8 vCPUs (AMD EPYC)."]}